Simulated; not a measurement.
{"formula": "SrMg8Zn4", "space_group": "I4/mmm", "property": "orbital make-up of the electronic states", "method": {"name": "r²SCAN, with Löwdin's projections of the states", "program": "our DFT code", "known_error": "In our tests on 61 crystals, our DFT code and VASP agreed within 0.05 eV on a centre and 1 point on a share nine times in ten, but another choice of orbitals often changes a share by 10 to 60% of itself, and typically moves a centre by 0.1 eV, or by 0.3 for an early metal's d and 0.7 for a metal's p."}, "notes": ["Our DFT code projects the states on free atoms' orbitals, made orthogonal by Löwdin's method, and our own script averages over energy, so counts and shares are approximate.", "A shell's centre is the mean energy of the middle 80% of its filled states, over all its element's atoms, and its marks are the means around their 10% and 90% points. Its count includes its share of the bonds, so a formally empty shell has one too.", "In our tests against measurement (in arXiv:1505.05245 and arXiv:2007.11150), r²SCAN put the d states of Zn and Cd 1.6 to 3.2 eV too high.", "Energies are from the Fermi level, and states are counted down to −17 eV. A shell may have gaps between its marks, so its centre is a mean and needn't be a level. Weight in a distant band can pull a mark far out, and the centre too.", "Densities of states are of both spins, and are converged to about 5%, except beside narrow peaks and in dips. Those at the Fermi level are averaged over about 0.1 eV, so beside a steep edge they take in its tail.", "The empty d shell of Sr is projected on for the shares, and not for the counts.", "The d shell of Sr is wide enough to take in part of the neighbours' states, so its weight at the Fermi level can be too high."], "caution": "Some of these results are doubtful; see the notes after them.", "values": {"filled_shells": {"Zn 3d": {"electrons_per_atom": 10.0, "centre_eV": -7.47, "lower_mark_eV": -7.7, "upper_mark_eV": -7.3}}, "states_at_the_fermi_level_per_eV_per_atom": 0.34, "mean_states_per_eV_per_atom_in_ranges_from_the_fermi_level": {"−1.5 to 0 eV": 0.4, "−0.3 to 0 eV": 0.43, "0 to 0.3 eV": 0.35, "0 to 1.5 eV": 0.32}, "shares_at_the_fermi_level_percent": {"Sr 4d": 23, "the rest": 76}, "states_at_the_fermi_level_per_eV_per_atom_of_its_element": {"Sr 4d": 1.01, "Zn 3d": 0.005}}, "structure": {"cell": {"a": 9.88, "c": 5.527}, "sites": [["Sr", "2a", 0, 0, 0], ["Mg", "8i", 0.3496, 0, 0], ["Mg", "8j", 0.282, 0.5, 0], ["Zn", "8f", 0.25, 0.25, 0.25]], "relaxed_in": "r²SCAN", "starting_structure": "a calculated one from the Alexandria database"}, "ground_state": {"method": "r²SCAN", "program": "our DFT code", "energy_above_hull_meV_per_atom": 5, "magnetic_order": "none"}, "notes_on_the_results": {"notes": ["Within 1.5 eV of the Fermi level the density of states, per eV and atom and averaged over about 0.1 eV, is highest (0.47) at −0.25 eV. Within 1.5 eV of the Fermi level it is lowest (0.27) at +0.40 eV.", "The rest of the states lies in shells that aren't named, such as most elements' outer s, or in no orbital, as between the atoms. At the Fermi level it is so large that the named shells are a poor description. Most metals' empty p shells aren't projected on, so their neighbours' counts and shares take in part of that weight."]}, "run_times": {"this_property": ["Our DFT code, r²SCAN single point with density of states, 2 runs (13 atoms, 8×8×8 k-mesh, 14×14×14 k-mesh for the density of states): 34 to 35 s each on 16 vCPUs (AMD EPYC).", "Of these, the runs added for the analysis of the shells (methods run: r²SCAN) used 9.3 vCPU-minutes.", "Of these, the runs added for the analysis of the Fermi level (methods run: r²SCAN) used 9.1 vCPU-minutes.", "A calculation may also rest on runs that weren't added for it."]}}